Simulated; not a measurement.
{"property": "XPS core-level shifts at a defect", "host": "diamond", "formula": "C", "space_group": "Fd-3m", "defect": "Hf on a site of C", "symbol": "Hf_C(0)", "charge": 0, "series": ["Core-level shifts of the host's atoms around a guest on a site of C in diamond"], "method": "Every value is calculated by DFT, and not measured, in the plane-wave PAW program VASP 6.6.1. The cell has 216 sites, on a lattice from r²SCAN in our DFT code, with one mean-value k-point, a cutoff of 410 eV and the PAW files C and Hf_sv_GW. The start is the lowest state of this charge in an earlier search of many sites, shapes and spins, in r²SCAN and HSE06. Its relaxation is in the meta-GGA r²SCAN, as a closed shell. That state's bonds, charges and core levels are used to choose at most three atoms, within 5.5 Å of the defect. On that structure, r²SCAN, the screened hybrid HSE06 and the GGA PBEsol give each one's binding energy as the difference of two total energies (ΔSCF), without and with a whole core hole. Its electron leaves the cell, the valence electrons relax, and the atoms and the other core electrons are held. The hole has no spin, and there is no spin–orbit coupling. Such an energy holds a constant of the PAW file, so only its shift is given, from a reference in the same supercell. Our own code aligns each cell with the perfect one by its far atoms' core levels, and takes out the potential of a charged defect's images, as Kumagai and Oba's point charges (Phys. Rev. B 89, 195205) in the crystal's calculated static permittivity. The warm-ups start from neutral atoms' density, which in a charged cell draws a harmless warning from VASP's mixer (BRMIX).", "definitions": "A positive shift is to a higher binding energy. It's that between two peaks of one sample, with one Fermi level, in the limit of few defects. A defect that moves the Fermi level also moves all the peaks together, which isn't counted. A charged defect's own potential is counted, with no screening by free carriers or by a nearby defect of the other sign. The initial-state part is from the Kohn–Sham core level in the ground state, and the screening part is the rest, which is negative where the electrons screen the hole better than at the reference. The final state is the one that an SCF with a closed shell reached, and there are no satellites, widths or intensities. Few atoms lie beside a dilute defect, so a shift doesn't show that its peak could be seen. A small v is a vacancy.", "lab_check": "This method missed its lab check, whose mark was a mean miss of 25%. On 36 shifts of a host's atom with one or two known bonds changed, r²SCAN's mean miss was 0.63 eV, or 56% of the measured shifts' mean size (59% in HSE06 and 52% in PBEsol). Of the 34 that were measured at 0.3 eV or more, it gave 33 the right sign and 1 almost no shift, but it gave the smaller shift of Si–H in silicon the wrong sign. All are lines of O, C, Si, Ge or As, so no metal's line was checked, and none was measured at a lone defect in a bulk crystal. They are of the same bond at a surface, at an interface or in a film, where its strain, screening and charge differ. Our shift was too large in 13 of the 14 where our defect was charged (mostly O–H), and too small in 15 of the 22 where it was neutral. On 6 shifts between two forms of a guest, mostly in heavily doped or implanted samples, r²SCAN's mean miss was 2.55 eV (89%), with every sign right. Most of that miss is from two shifts in SiO₂ between forms of opposite charge, which it made about 2.5 times too large.", "known_error": "In our tests in r²SCAN, a cell about twice as large moved 35 shifts at 16 charged defects by a mean 0.02 eV (1.5% of their mean size) and at most 0.08, and 12 shifts at 6 neutral ones by a mean 0.04 eV (6%) and at most 0.15, at a deep defect in silicon. A cutoff of 600 eV with harder PAW files for the light elements moved 20 shifts by a mean 0.01 eV (0.7%). Like atoms' core levels in the perfect cells differ by up to 0.04 eV, and mostly by under 0.01, so a shift of under 0.1 eV means little. Searching 47 defects again, with three times the random moves, found a state that was over 0.1 eV lower at 5 of their 154 stable charges (3%), all in oxides.", "notes": ["A list of an atom's neighbours stops at twelve or fourteen, and may skip mere contacts, so more atoms can lie within its range of lengths.", "Hf's own line isn't given, as this defect is the reference for Hf's other forms in this crystal.", "With one k-point, atoms that should be alike beside a deep defect in silicon can differ in their places and shifts, and the most shifted of them is the one given. This host has shown the same error."], "lines": [{"line": "C 1s", "atom": "C4", "which": "the C whose bonds the defect changes most, or one of several such, which is on or near a site of its own, 1.9 Å from the nearest part of the defect", "neighbours_in_r²SCAN": "3 C at 1.47 to 1.54 Å and 1 Hf at 1.89 Å", "against": "the line of C in the perfect crystal", "shift_eV": {"r²SCAN": -2.22, "HSE06": -2.29, "PBEsol": -2.11}, "agreement_between_methods": "The three methods agree on the sign. They span 0.18 eV, or 8% of their mean size.", "parts_in_r²SCAN_eV": {"initial_state": -2.06, "screening": -0.16}, "alignment_and_images_included_in_r²SCAN_eV": 0.15, "reference_sites_in_r²SCAN": [{"neighbours": "4 C at 1.54 Å"}]}, {"line": "C 1s", "atom": "C11", "which": "of the C at and around the defect, the one with the largest positive initial-state shift, which is on or near a site of its own, 2.6 Å from the nearest part of the defect", "neighbours_in_r²SCAN": "4 C at 1.53 to 1.59 Å and 1 Hf at 2.59 Å", "against": "the line of C in the perfect crystal", "shift_eV": {"r²SCAN": 0.52, "HSE06": 0.57, "PBEsol": 0.51}, "agreement_between_methods": "The three methods agree on the sign. They span 0.06 eV, or 11% of their mean size.", "parts_in_r²SCAN_eV": {"initial_state": 0.68, "screening": -0.16}, "alignment_and_images_included_in_r²SCAN_eV": 0.15, "reference_sites_in_r²SCAN": [{"neighbours": "4 C at 1.54 Å"}]}], "structure_in_r²SCAN": {"shape": "One Hf lies 0.43 Å from a 4-fold site of C, with 12 C at 1.88 to 2.66 Å.", "largest_force_eV_per_Å": 0.03, "triplet_above_the_closed_shell_at_this_structure_and_k_point_eV": 3.8, "nearest_and_most_shifted_atoms": {"columns": "atom, x, y and z (Å from the defect's middle), and initial-state shift (eV; C 1s) from its own site in the perfect crystal, or for one of the defect's own atoms from its reference", "rows": ["Hf1 0.000 0.000 0.000 –", "C2 0.848 1.454 0.846 -2.03", "C3 -1.454 -0.848 0.846 -2.03", "C4 0.846 -0.846 -1.457 -2.06", "C5 -1.200 1.200 -1.206 -1.95", "C6 -0.319 -1.585 1.583 +0.62", "C7 1.585 0.319 1.583 +0.62", "C8 1.585 -1.585 -0.323 +0.62", "C9 0.622 -0.622 2.434 +0.68", "C10 2.436 -0.622 0.619 +0.68", "C11 0.622 -2.436 0.619 +0.68", "C12 -0.228 2.115 1.594 -0.02", "C13 -2.114 -1.595 -0.231 -0.01", "C14 -2.115 0.228 1.594 -0.02", "C15 1.595 2.114 -0.231 -0.01", "C16 -0.227 -1.595 -2.118 -0.03"]}, "primitive_cell_Å": ["0.0000 1.7799 -1.7799", "-1.7799 -1.7799 0.0000", "0.0000 1.7799 1.7799"], "supercell_matrix": [[-3, 0, 3], [-3, 0, -3], [-3, -6, -3]], "nearest_image_Å": 10.7}, "run_times": ["r²SCAN relaxation in VASP, with core levels and a triplet's single point (216 atoms): 398 s on 16 vCPUs (Intel Xeon).", "r²SCAN relaxation of the perfect cell in VASP, with core levels and Bader charges (216 atoms): 156 s on 16 vCPUs (AMD EPYC).", "r²SCAN single point in VASP, and its Bader charges in critic2 (216 atoms): 141 s on 16 vCPUs (AMD EPYC).", "r²SCAN single points without a core hole and with each, in VASP, from a semilocal warm-up (216 atoms): 168 s on 32 vCPUs (Intel Xeon).", "r²SCAN single points without a core hole and with each, in VASP, from a semilocal warm-up (216 atoms): 201 s on 16 vCPUs (AMD EPYC).", "HSE06 single point without a core hole, in VASP, from a semilocal warm-up, 2 runs (216 atoms): 385 to 622 s each on 16 vCPUs (AMD EPYC).", "HSE06 single point with a core hole, in VASP, from a semilocal warm-up, 3 runs (216 atoms): 319 to 745 s each on 16 vCPUs (AMD EPYC).", "PBEsol single points without a core hole and with each, in VASP, from a semilocal warm-up (216 atoms): 125 s on 32 vCPUs (Intel Xeon).", "PBEsol single point without a core hole, in VASP, from a semilocal warm-up (216 atoms): 80 s on 16 vCPUs (AMD EPYC).", "PBEsol single points without a core hole and with each, in VASP, from a semilocal warm-up (216 atoms): 156 s on 16 vCPUs (AMD EPYC)."]}